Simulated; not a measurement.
{"material": "amorphous Ca₀.₉Hf₀.₁O₁.₁ on monolayer WS₂", "family": "amorphous insulators on monolayer channels", "design": {"channel": "WS2", "host": "Ca", "guest": "Hf", "share": 0.1, "nitrogen": 0}, "what": "one periodic stack of partly crystallised Ca₀.₉Hf₀.₁O₁.₁ and monolayer WS₂, with two interfaces", "formula": "Ca52Hf6W12H8O68S24", "method": "A stack is periodic, with one perfect trigonal prismatic sheet of 12 formula units between the two faces of a film of the insulator. The film was melted and quenched alone by the learned potential PET-MAD, with every mass set to 25 u, and four hydrogens on each face, which extra anions balance (two H₂O in an oxide). Restraints kept it within 21 Å, the anions apart, and each hydrogen on an anion near its face. That potential, with D3's dispersion, laid the sheet on the film and set the stack's height. Then r²SCAN+rVV10 relaxed its atoms for up to about eight steps at Γ, and r²SCAN at one other k-point lined up the sheet and the film's middle by the potentials at their atoms. The insulator's edges are medians over 6 cells of the glass alone, which PET-MAD quenched and r²SCAN relaxed. They are from PBE0 with 1/ε∞ of exact exchange, in one snapshot of PET-MAD's zero-point and 300 K vibrations. The sheet is cut from the 2H crystal, as r²SCAN+rVV10 relaxes that. Its edges are the free sheet's in HSE06, each moved as spin–orbit coupling moves r²SCAN's. The code is our DFT code, but for the crystal, the spin–orbit shifts and the glass's ε∞, which are VASP's.", "check_against_measurements": {"summary": "This method failed its check, against 20 barriers for holes by photoemission on MoS₂ and WS₂ of one or more layers. A change of insulator was 1.31 eV off (root mean square), where 0.5 was allowed and predicting no change gives 1.28. The values were 1.0 eV off, and the worst, one each of TiO₂ and ZnO, 2.5 eV. Three changes of channel on silica were 0.95 eV off, against 0.57. Six conduction edges by internal photoemission were from 0.4 eV too low to 1.4 eV too high. These figures are from before hydrogen was tethered to the anions in the melt. The channel's gap, which the barrier for electrons subtracts, is unchecked, as are the density, the permittivity and the bonds.", "properties": {}}, "caveats": ["The barriers rest on the dipoles of the film's faces, which the potential and the assumed amount of hydrogen set, and the standard errors leave that out. The potential feels no long-range field, and nothing keeps a film unpolarised. So a stack's barriers are for the film's middle, between faces whose own can differ by 2 eV. An insulator that is grown on a sheet may meet it quite differently, and its screening of the sheet's gap isn't included.", "A stack has a gap if r²SCAN gives it over 0.3 eV at its one k-point. The others are averaged in, and the mean is unsound if they are the majority.", "By our own rule, a cell is partly crystallised if its cations' strongest Bragg peak is over half a perfect crystal's. Glassy ones have 0.15 to 0.4 of it, and some lie between.", "The hybrid's gaps of these glasses can miss those of real films by about 2 eV either way. Silica's is 9.9 eV against a measured 8.9 (Afanas'ev and Stesmans, 2000).", "The quick quench leaves defects in some films, such as molecules of water, or silicon with under four anions."], "caution": "Some of these results are doubtful; see the notes after them.", "this_stack": {"electron_barrier_ev": 2.431, "hole_barrier_ev": 0.395, "r2scan_gap_at_one_k_point_ev": 0.921}, "mean_of_all_stacks": {"electron_barrier_ev": 2.823, "hole_barrier_ev": 0.002, "percent_with_a_gap": 93.75}, "partly_crystallised": true, "strongest_bragg_peak_of_the_cations": 0.786, "closest_pair_across_without_hydrogen": {"atoms": "S–O", "angstrom": 2.8}, "hydrogens_on_no_anion": 0, "oxygens_with_two_or_more_hydrogens": 0, "quench_ps": 15.3, "structure_from_learned_potential": {"lattice_angstrom": [[10.97, 0.0, 0.0], [-5.485, 9.5, 0.0], [0.0, 0.0, 26.62]], "sites_fractional": [["W", 0.1724, 0.6813, 0.0498], ["S", 0.8375, 0.3478, 0.9908], ["S", 0.8398, 0.348, 0.1087], ["W", 0.3395, 0.0152, 0.0509], ["S", 0.0064, 0.6826, 0.9913], ["S", 0.0071, 0.6821, 0.109], ["W", 0.1725, 0.1815, 0.0492], ["S", 0.8408, 0.8486, 0.9909], ["S", 0.8387, 0.8484, 0.1087], ["W", 0.338, 0.5159, 0.0483], ["S", 0.0058, 0.1817, 0.9905], ["S", 0.0071, 0.1835, 0.1075], ["W", 0.5074, 0.8486, 0.0493], ["S", 0.1715, 0.5162, 0.9901], ["S", 0.173, 0.5155, 0.1079], ["W", 0.5068, 0.3491, 0.0497], ["S", 0.1734, 0.0148, 0.9919], ["S", 0.1732, 0.017, 0.109], ["W", 0.6736, 0.6819, 0.0494], ["S", 0.3387, 0.348, 0.9907], ["S", 0.3389, 0.3507, 0.1063], ["W", 0.8403, 0.0146, 0.0496], ["S", 0.5072, 0.6822, 0.99], ["S", 0.5049, 0.6808, 0.1063], ["W", 0.6733, 0.1816, 0.0505], ["S", 0.3398, 0.8484, 0.9918], ["S", 0.3412, 0.8484, 0.1086], ["W", 0.84, 0.5153, 0.0502], ["S", 0.5053, 0.18, 0.9926], ["S", 0.5069, 0.1833, 0.1091], ["W", 0.0064, 0.8486, 0.0503], ["S", 0.6754, 0.5164, 0.9916], ["S", 0.6719, 0.5149, 0.1086], ["W", 0.006, 0.3496, 0.0491], ["S", 0.6751, 0.0159, 0.9916], ["S", 0.6735, 0.0146, 0.1086], ["Ca", 0.4238, 0.5246, 0.575], ["Ca", 0.2022, 0.7679, 0.6436], ["O", 0.653, 0.6528, 0.6235], ["Ca", 0.2902, 0.9416, 0.4419], ["Ca", 0.3963, 0.1382, 0.8543], ["O", 0.232, 0.6913, 0.2266], ["Ca", 0.7484, 0.1881, 0.5577], ["Ca", 0.0059, 0.399, 0.795], ["O", 0.5371, 0.7401, 0.5146], ["Ca", 0.6317, 0.2889, 0.4576], ["Hf", 0.2966, 0.9594, 0.7443], ["Ca", 0.871, 0.7865, 0.6686], ["Ca", 0.3015, 0.2763, 0.7566], ["Ca", 0.2539, 0.379, 0.3759], ["O", 0.9447, 0.5588, 0.8231], ["Ca", 0.4161, 0.8695, 0.551], ["O", 0.8375, 0.709, 0.5246], ["O", 0.2802, 0.2951, 0.6007], ["O", 0.503, 0.3323, 0.8025], ["O", 0.3976, 0.1592, 0.7035], ["O", 0.9979, 0.3099, 0.3069], ["Hf", 0.0054, 0.0336, 0.4489], ["O", 0.2038, 0.4077, 0.2256], ["Ca", 0.3795, 0.1999, 0.5448], ["Ca", 0.2722, 0.0871, 0.3432], ["O", 0.2087, 0.0501, 0.7925], ["O", 0.5624, 0.7288, 0.2212], ["O", 0.245, 0.427, 0.8029], ["O", 0.1449, 0.4168, 0.5099], ["O", 0.9044, 0.0697, 0.2206], ["O", 0.6735, 0.2867, 0.3079], ["Ca", 0.0384, 0.7869, 0.8375], ["O", 0.7627, 0.4753, 0.7075], ["O", 0.8932, 0.785, 0.7695], ["O", 0.1555, 0.0948, 0.507], ["Ca", 0.3348, 0.6301, 0.468], ["O", 0.8186, 0.989, 0.8161], ["O", 0.6057, 0.0887, 0.208], ["Ca", 0.51, 0.1975, 0.2437], ["Ca", 0.381, 0.8474, 0.8457], ["O", 0.4464, 0.1578, 0.4033], ["O", 0.5451, 0.0836, 0.5079], ["Hf", 0.7069, 0.7764, 0.7872], ["O", 0.7102, 0.6651, 0.8569], ["Ca", 0.5174, 0.7692, 0.6564], ["Ca", 0.8528, 0.0803, 0.6594], ["Hf", 0.8551, 0.3913, 0.6619], ["Ca", 0.0768, 0.2105, 0.5566], ["Ca", 0.139, 0.1852, 0.2481], ["Ca", 0.1476, 0.8201, 0.2739], ["O", 0.9559, 0.3012, 0.6155], ["O", 0.7372, 0.1898, 0.6994], ["O", 0.784, 0.2137, 0.4136], ["O", 0.1923, 0.7497, 0.5072], ["O", 0.093, 0.1805, 0.7045], ["O", 0.9601, 0.5877, 0.6221], ["Ca", 0.6354, 0.6075, 0.4677], ["Hf", 0.1424, 0.498, 0.2744], ["O", 0.6847, 0.3071, 0.6129], ["O", 0.0561, 0.5069, 0.4189], ["O", 0.1746, 0.8547, 0.3658], ["O", 0.5443, 0.4199, 0.5218], ["O", 0.1154, 0.8708, 0.6957], ["O", 0.0145, 0.9196, 0.2824], ["O", 0.4017, 0.8814, 0.696], ["O", 0.5146, 0.3529, 0.897], ["O", 0.6418, 0.9724, 0.6065], ["Ca", 0.1642, 0.3904, 0.6644], ["Ca", 0.4349, 0.4996, 0.2587], ["O", 0.3008, 0.9831, 0.5956], ["O", 0.6453, 0.6392, 0.312], ["O", 0.2281, 0.9073, 0.8864], ["Ca", 0.9504, 0.6265, 0.4637], ["O", 0.5301, 0.7965, 0.8069], ["Ca", 0.7288, 0.4305, 0.8515], ["Ca", 0.5802, 0.4273, 0.3513], ["Ca", 0.7601, 0.098, 0.8738], ["O", 0.4455, 0.5499, 0.4155], ["Ca", 0.7887, 0.1765, 0.2551], ["O", 0.7531, 0.51, 0.4129], ["Ca", 0.5628, 0.4955, 0.6896], ["O", 0.0593, 0.239, 0.4233], ["O", 0.3715, 0.2788, 0.2148], ["O", 0.0321, 0.4714, 0.7121], ["O", 0.3074, 0.6604, 0.6007], ["Ca", 0.5584, 0.7421, 0.3626], ["Ca", 0.7807, 0.8437, 0.2618], ["Ca", 0.9559, 0.8194, 0.364], ["O", 0.4357, 0.8373, 0.4122], ["Ca", 0.4817, 0.8858, 0.2426], ["Ca", 0.0021, 0.0228, 0.7657], ["Ca", 0.2179, 0.6875, 0.3703], ["Ca", 0.9811, 0.6408, 0.7428], ["Ca", 0.6179, 0.2655, 0.7535], ["Hf", 0.9705, 0.3289, 0.4617], ["Ca", 0.8892, 0.1086, 0.3594], ["O", 0.2088, 0.7757, 0.7845], ["Ca", 0.5222, 0.09, 0.6472], ["O", 0.7738, 0.2522, 0.8193], ["O", 0.7365, 0.8823, 0.7159], ["Ca", 0.0735, 0.8721, 0.5402], ["Ca", 0.3543, 0.6244, 0.7569], ["Ca", 0.4634, 0.4885, 0.842], ["O", 0.3797, 0.9963, 0.2868], ["O", 0.4676, 0.0384, 0.7907], ["O", 0.8806, 0.1141, 0.5034], ["O", 0.3506, 0.3124, 0.3166], ["O", 0.682, 0.972, 0.3102], ["O", 0.5373, 0.0425, 0.8911], ["O", 0.0434, 0.5954, 0.3069], ["Ca", 0.7416, 0.5155, 0.5716], ["Ca", 0.5551, 0.0739, 0.3519], ["Ca", 0.7465, 0.8404, 0.5621], ["Ca", 0.0854, 0.5399, 0.5602], ["O", 0.3828, 0.5366, 0.6853], ["O", 0.8643, 0.4027, 0.5091], ["O", 0.0699, 0.0543, 0.3774], ["Ca", 0.6519, 0.0156, 0.7621], ["O", 0.3063, 0.5758, 0.3193], ["Ca", 0.6529, 0.9765, 0.4596], ["O", 0.0318, 0.8627, 0.4504], ["O", 0.5603, 0.5907, 0.7639], ["O", 0.9554, 0.966, 0.6117], ["O", 0.7989, 0.9128, 0.4185], ["Ca", 0.872, 0.4163, 0.3546], ["Ca", 0.1927, 0.0864, 0.6488], ["H", 0.2363, 0.6653, 0.1924], ["H", 0.8919, 0.0708, 0.1849], ["H", 0.5542, 0.7217, 0.1851], ["H", 0.3649, 0.2927, 0.1795], ["H", 0.7219, 0.7088, 0.8892], ["H", 0.2259, 0.9044, 0.9224], ["H", 0.5161, 0.0315, 0.9263], ["H", 0.5136, 0.3607, 0.9328]]}, "structure_after_r2scan": {"lattice_angstrom": [[10.97, 0.0, 0.0], [-5.485, 9.5, 0.0], [0.0, 0.0, 26.62]], "sites_fractional": [["W", 0.2019, 0.7189, 0.0551], ["S", 0.868, 0.3849, 0.9965], ["S", 0.8704, 0.3863, 0.1148], ["W", 0.3694, 0.0532, 0.0567], ["S", 0.0353, 0.7185, 0.9961], ["S", 0.0361, 0.7196, 0.1144], ["W", 0.2029, 0.2195, 0.055], ["S", 0.8714, 0.8872, 0.9952], ["S", 0.8681, 0.884, 0.1133], ["W", 0.3683, 0.5532, 0.0531], ["S", 0.0363, 0.2194, 0.9959], ["S", 0.0365, 0.2197, 0.1138], ["W", 0.5376, 0.8884, 0.0545], ["S", 0.2002, 0.5528, 0.9951], ["S", 0.2037, 0.552, 0.1132], ["W", 0.5361, 0.3856, 0.0548], ["S", 0.2046, 0.0536, 0.9965], ["S", 0.2011, 0.0528, 0.1147], ["W", 0.7037, 0.7194, 0.0533], ["S", 0.3681, 0.3851, 0.9956], ["S", 0.3703, 0.3897, 0.1125], ["W", 0.8692, 0.0525, 0.0547], ["S", 0.5368, 0.7214, 0.9943], ["S", 0.5362, 0.7191, 0.1105], ["W", 0.7028, 0.2186, 0.0563], ["S", 0.3682, 0.8865, 0.9974], ["S", 0.3707, 0.8853, 0.1148], ["W", 0.8693, 0.5524, 0.0553], ["S", 0.536, 0.2165, 0.9976], ["S", 0.5368, 0.2205, 0.1155], ["W", 0.0367, 0.8861, 0.0548], ["S", 0.7039, 0.5516, 0.9955], ["S", 0.7022, 0.5536, 0.1137], ["W", 0.0359, 0.3858, 0.0549], ["S", 0.7048, 0.0551, 0.9959], ["S", 0.7019, 0.0518, 0.1149], ["Ca", 0.4196, 0.5096, 0.5729], ["Ca", 0.1998, 0.7602, 0.6428], ["O", 0.6445, 0.639, 0.6204], ["Ca", 0.2793, 0.9258, 0.441], ["Ca", 0.3957, 0.1341, 0.853], ["O", 0.2268, 0.6834, 0.2272], ["Ca", 0.7435, 0.1784, 0.556], ["Ca", 0.0034, 0.3932, 0.7957], ["O", 0.5321, 0.7328, 0.5117], ["Ca", 0.6247, 0.2776, 0.457], ["Hf", 0.294, 0.9552, 0.743], ["Ca", 0.8668, 0.7704, 0.6645], ["Ca", 0.2977, 0.2712, 0.7549], ["Ca", 0.246, 0.3648, 0.3756], ["O", 0.9492, 0.5601, 0.823], ["Ca", 0.4096, 0.8601, 0.5496], ["O", 0.8296, 0.6981, 0.523], ["O", 0.2741, 0.2833, 0.5978], ["O", 0.4981, 0.3254, 0.8011], ["O", 0.3944, 0.1504, 0.7025], ["O", 0.9903, 0.2895, 0.3017], ["Hf", 0.9964, 0.0237, 0.4479], ["O", 0.201, 0.3975, 0.222], ["Ca", 0.3712, 0.188, 0.5417], ["Ca", 0.2626, 0.0738, 0.3444], ["O", 0.2063, 0.0419, 0.7916], ["O", 0.5461, 0.7153, 0.2237], ["O", 0.2433, 0.4221, 0.8029], ["O", 0.1361, 0.4068, 0.5078], ["O", 0.8857, 0.0574, 0.2196], ["O", 0.6622, 0.2729, 0.3058], ["Ca", 0.0395, 0.7878, 0.8341], ["O", 0.7591, 0.4662, 0.7068], ["O", 0.8876, 0.7733, 0.7662], ["O", 0.1477, 0.0844, 0.505], ["Ca", 0.3263, 0.6181, 0.467], ["O", 0.8207, 0.9839, 0.8083], ["O", 0.587, 0.0802, 0.2049], ["Ca", 0.4857, 0.185, 0.2447], ["Ca", 0.3718, 0.8379, 0.8441], ["O", 0.4367, 0.1456, 0.4032], ["O", 0.5384, 0.0728, 0.5064], ["Hf", 0.7067, 0.7726, 0.7842], ["O", 0.7111, 0.6627, 0.8551], ["Ca", 0.5109, 0.753, 0.652], ["Ca", 0.8492, 0.0708, 0.6569], ["Hf", 0.8499, 0.3816, 0.6608], ["Ca", 0.0707, 0.2017, 0.5544], ["Ca", 0.1111, 0.1627, 0.2534], ["Ca", 0.1338, 0.8068, 0.2746], ["O", 0.9506, 0.2927, 0.6135], ["O", 0.7297, 0.1788, 0.6965], ["O", 0.7751, 0.204, 0.4114], ["O", 0.185, 0.7388, 0.5053], ["O", 0.0913, 0.1727, 0.7014], ["O", 0.9559, 0.5819, 0.6219], ["Ca", 0.6302, 0.5988, 0.4664], ["Hf", 0.1315, 0.4817, 0.2716], ["O", 0.6814, 0.299, 0.6111], ["O", 0.0482, 0.4963, 0.4167], ["O", 0.1584, 0.8368, 0.3639], ["O", 0.5372, 0.4091, 0.5196], ["O", 0.1156, 0.866, 0.6952], ["O", 0.0003, 0.9082, 0.2808], ["O", 0.4066, 0.8763, 0.6962], ["O", 0.5162, 0.3521, 0.8974], ["O", 0.6364, 0.9623, 0.6041], ["Ca", 0.1591, 0.3828, 0.6626], ["Ca", 0.4252, 0.4907, 0.2615], ["O", 0.2958, 0.9722, 0.5943], ["O", 0.6368, 0.629, 0.3119], ["O", 0.2205, 0.9016, 0.8875], ["Ca", 0.9453, 0.6183, 0.4619], ["O", 0.5315, 0.7975, 0.8079], ["Ca", 0.73, 0.437, 0.8478], ["Ca", 0.5711, 0.4184, 0.352], ["Ca", 0.7213, 0.0716, 0.8567], ["O", 0.4396, 0.5386, 0.4136], ["Ca", 0.7714, 0.166, 0.255], ["O", 0.7484, 0.5012, 0.4105], ["Ca", 0.5613, 0.4894, 0.6898], ["O", 0.05, 0.2289, 0.4218], ["O", 0.3322, 0.2377, 0.2096], ["O", 0.0259, 0.459, 0.7112], ["O", 0.301, 0.6497, 0.5995], ["Ca", 0.5556, 0.7361, 0.3637], ["Ca", 0.7669, 0.8309, 0.2621], ["Ca", 0.9407, 0.8091, 0.3642], ["O", 0.4262, 0.8265, 0.4099], ["Ca", 0.4709, 0.8766, 0.2447], ["Ca", 0.0013, 0.0115, 0.7606], ["Ca", 0.2103, 0.6744, 0.3676], ["Ca", 0.9795, 0.632, 0.7413], ["Ca", 0.6178, 0.2574, 0.7533], ["Hf", 0.963, 0.3211, 0.4597], ["Ca", 0.8791, 0.0992, 0.359], ["O", 0.2079, 0.7702, 0.7827], ["Ca", 0.5173, 0.0851, 0.644], ["O", 0.7687, 0.2611, 0.8182], ["O", 0.7235, 0.8624, 0.7109], ["Ca", 0.0641, 0.8625, 0.5391], ["Ca", 0.3516, 0.6163, 0.7559], ["Ca", 0.4622, 0.4842, 0.84], ["O", 0.3691, 0.9836, 0.2875], ["O", 0.467, 0.0303, 0.7908], ["O", 0.8729, 0.0985, 0.5012], ["O", 0.3462, 0.2996, 0.3155], ["O", 0.6693, 0.9618, 0.3077], ["O", 0.5225, 0.0298, 0.8942], ["O", 0.0322, 0.5771, 0.3034], ["Ca", 0.7348, 0.5038, 0.5698], ["Ca", 0.547, 0.0636, 0.3529], ["Ca", 0.7412, 0.832, 0.5599], ["Ca", 0.0782, 0.53, 0.5591], ["O", 0.3769, 0.5233, 0.6848], ["O", 0.8567, 0.3923, 0.5072], ["O", 0.0614, 0.046, 0.3756], ["Ca", 0.6172, 0.981, 0.7471], ["O", 0.2922, 0.5546, 0.3176], ["Ca", 0.6437, 0.962, 0.4594], ["O", 0.0213, 0.8529, 0.449], ["O", 0.5532, 0.5855, 0.7639], ["O", 0.9515, 0.9544, 0.6093], ["O", 0.7877, 0.8992, 0.415], ["Ca", 0.8608, 0.4077, 0.3538], ["Ca", 0.1896, 0.0784, 0.6466], ["H", 0.2398, 0.6585, 0.1937], ["H", 0.8676, 0.0504, 0.1841], ["H", 0.5299, 0.706, 0.1881], ["H", 0.3033, 0.2938, 0.1906], ["H", 0.7221, 0.7079, 0.8871], ["H", 0.2213, 0.8947, 0.9234], ["H", 0.5021, 0.0217, 0.9294], ["H", 0.519, 0.3646, 0.9331]]}, "definitions": "The barrier for holes is the channel's valence edge less the insulator's, and that for electrons is the insulator's conduction edge less the channel's. By our own rule, the glass's valence edge passes over one filled level for every 20 anions, which in oxides usually puts it 0.2 to 0.7 eV under the highest, and with nitrogen can put it further. Its conduction edge passes over up to as many empty levels that are spread over fewer than ten atoms.", "notes_on_the_results": {"caveats": ["Half or more of this design's stacks partly crystallised, so its mean barriers aren't those of a wholly amorphous insulator."]}, "run_times": ["r²SCAN and HSE06 on the channel in our DFT code, 2 runs (3 to 12 atoms): 22 to 28 s each on 16 vCPUs (AMD EPYC, Intel Xeon).", "melt, quench and vibrations of the glass with PET-MAD, 6 runs (109 atoms): 2,020 to 2,781 s each on 4 vCPUs (AMD EPYC).", "r²SCAN relaxation of the glass in our DFT code, 6 runs (109 atoms): 121 to 894 s each on 16 vCPUs (AMD EPYC).", "levels of the glass in our DFT code, once with HSE06 and twice with dielectric-dependent PBE0, 6 runs (109 atoms): 330 to 530 s each on 16 vCPUs (AMD EPYC).", "melt and quench of the film with PET-MAD, 16 runs (134 atoms): 1,452 to 2,256 s each on 4 vCPUs (AMD EPYC, Intel Xeon).", "relaxation of the sheet on the film with PET-MAD and D3, 16 runs (170 atoms): 357 to 1,421 s each on 4 vCPUs (AMD EPYC, Intel Xeon).", "r²SCAN+rVV10 relaxation of the stack in our DFT code, 16 runs (170 atoms): 91 to 228 s each on 16 vCPUs (AMD EPYC, Intel Xeon)."]}